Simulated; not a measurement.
{"material": "WIr on GaN(10-10)", "family": "contacts to nitride semiconductors", "design": {"semiconductor": "GaN", "face": "(10-10)", "contact": "WIr"}, "name": "WIr on GaN(10-10)", "semiconductor": "GaN", "semiconductor_face": "(10-10)", "contact": "WIr", "contact_structure": "relaxed from COD 1523681", "contact_space_group": "Pmma", "spin": "none, so any magnetic order is left out", "terminating_element": null, "segregated_element": null, "method": "Periodic cells of alternating semiconductor and contact, each with two interfaces and its own orientation of the contact, which takes the strain. The learned potential PET-MAD chose each cell's endings and arrangement. Our DFT code then relaxed all but the semiconductor's middle in r²SCAN (PAW, 480 eV). A barrier joins r²SCAN's Fermi level to the bulk's HSE06 band edges through the electrostatic potential in that middle, with spin–orbit coupling in the valence edge. It and the interface energy are means of the cell's two interfaces. The interface energy is against the bulk semiconductor and the strained contact, whose strain energy is the learned potential's, at the chemical potentials given, which are in the middle of any range that is left free, and against the pure element for any added atoms. That with no reservoir has each cell at the potentials that favour it least, of those that the two crystals allow. A relaxation has settled once its forces are under 0.12 eV/Å and the next step promises under 0.03 eV, or once they are under 0.35 eV/Å and two steps have gained under 0.03 eV.", "check_against_measurements": {"summary": "This method failed its comparison with measurements on such contacts. Against published electron barriers of 13 contacts on GaN and AlN, it was 1.16 eV off (root mean square), though studies of n-type and p-type layers differ by more than that among themselves. Within one study, the difference between two contacts was 1.00 eV off, which is worse than the 0.42 eV of predicting none. AlGaN₂, BN, most compounds and interface energies are unchecked. That comparison came before the search was made to favour stoichiometric faces, and a rerun of most of its cases was still worse than predicting none. The calculated gaps of GaN and AlN are 3.15 and 5.61 eV, against a measured 3.43 (Liu et al., MRS Proceedings) and 6.02 (Physical Review B 82, 075208, 2010). So these values are this method's, and aren't known to be a real contact's.", "properties": {}}, "notes": ["every interface is clean and at 0 K; the search lets the outer 3 to 4 Å of each crystal mix, which for a reactive metal can take up most or all of the contact, as that may be only 11 Å thick", "the search is short and can miss the lowest arrangement, and the barriers have no image lowering or band bending", "the k-mesh is shifted to leave out the zone's centre, so states at a band's very edge aren't sampled; a negative barrier means that the Fermi level lies in the band, and its size is rough", "VASP supplied the band edges' small steps from the k-mesh to the true extrema, and the spin–orbit shift", "in choosing the cells, any more or less N than a stoichiometric face has was priced at whichever end of the semiconductor's range of chemical potentials favours it least"], "electron_barrier_eV": 1.05, "hole_barrier_eV": 2.1, "hse06_band_gap_eV": 3.15, "interface_energy_J_per_m2": 2.3, "interface_energy_with_no_reservoir_J_per_m2": 2.5, "values_are": "means over the cells", "cells_without_a_result": 0, "barrier_standard_error_eV": 0.19, "barrier_standard_error_is": "from the 0.27 eV by which such a contact's cells usually scatter", "chemical_potentials_against_the_elements_eV": {"Ga": -0.65, "N": -0.65, "W": -0.3, "Ir": -0.3}, "cells": [{"contact_face": "(001)", "contact_strains_percent": [3.9, -3.0], "area_angstrom2": 49.7, "formula": "Ga54Ir24N54W20", "electron_barrier_eV": 0.93, "hole_barrier_eV": 2.23, "interface_energy_J_per_m2": 2.08, "k_mesh": [6, 4, 1], "largest_force_eV_per_angstrom": 0.065, "relaxation_settled": true, "thickest_mixed_layer_angstrom": 0.0, "contact_atoms": 44, "contact_atoms_over_3.6_angstrom_from_the_semiconductors": 24, "structure_from_the_learned_potential": {"lattice_angstrom": [[0.0, 5.194, 0.0], [-9.565, 0.0, 0.0], [-0.397, -1.947, 38.773]], "species": ["W", "W", "W", "W", "Ir", "Ir", "Ir", "Ir", "Ir", "Ir", "Ir", "Ir", "W", "W", "Ga", "Ga", "N", "N", "N", "Ga", "N", "N", "Ga", "Ga", "N", "Ga", "N", "Ga", "N", "N", "Ga", "Ga", "N", "Ga", "N", "Ga", "N", "Ga", "N", "N", "N", "Ga", "Ga", "Ga", "Ga", "N", "Ga", "N", "Ga", "N", "Ga", "N", "Ga", "N", "Ga", "N", "Ga", "N", "Ga", "N", "Ga", "N", "Ga", "N", "Ga", "N", "Ga", "N", "Ga", "N", "Ga", "N", "Ga", "N", "Ga", "N", "Ga", "N", "Ga", "N", "Ga", "N", "Ga", "N", "Ga", "N", "Ga", "N", "Ga", "N", "Ga", "N", "Ga", "Ga", "Ga", "N", "N", "N", "Ga", "N", "N", "Ga", "Ga", "N", "Ga", "Ga", "N", "N", "Ga", "N", "Ga", "N", "Ga", "Ga", "N", "N", "Ga", "N", "N", "N", "Ga", "Ga", "W", "W", "Ir", "Ir", "Ir", "Ir", "Ir", "Ir", "Ir", "Ir", "W", "W", "W", "W", "W", "W", "W", "W", "Ir", "Ir", "Ir", "Ir", "Ir", "Ir", "Ir", "Ir", "W", "W", "W", "W"], "cartesian_positions_angstrom": [[-0.811, 1.751, -16.168], [-7.954, 3.004, -16.142], [-3.172, 0.392, -16.133], [-5.544, 4.257, -16.114], [-0.823, 4.377, -15.497], [-3.158, 2.986, -15.499], [-5.522, 1.648, -15.438], [-7.955, 0.4, -15.367], [-9.284, 2.547, -13.845], [-2.018, 1.084, -13.788], [-4.26, 4.815, -13.763], [-6.713, 3.467, -13.754], [-6.473, 0.853, -13.06], [-9.318, 5.045, -13.041], [-1.732, 3.08, -12.201], [-4.675, 2.854, -12.154], [-1.378, 5.173, -12.043], [-4.904, 0.794, -11.963], [-7.954, 0.61, -11.764], [-8.017, 2.731, -11.754], [-4.779, 3.265, -10.206], [-1.604, 3.174, -10.176], [-4.779, 5.214, -10.15], [-1.59, 5.141, -10.098], [-7.982, 3.236, -9.955], [-7.959, 5.181, -9.94], [-3.184, 0.631, -9.248], [-3.194, 2.586, -9.257], [-6.334, 0.648, -9.161], [-0.03, 0.616, -9.162], [-6.318, 2.598, -9.176], [-0.063, 2.561, -9.163], [-3.193, 3.224, -7.405], [-3.19, 5.183, -7.374], [-6.36, 3.236, -7.349], [-6.355, 5.19, -7.317], [-0.019, 3.224, -7.344], [-0.016, 5.177, -7.311], [-7.97, 0.633, -6.44], [-1.613, 0.634, -6.438], [-4.763, 0.64, -6.436], [-7.97, 2.592, -6.438], [-1.614, 2.59, -6.432], [-4.767, 2.596, -6.432], [-4.778, 0.0, -4.589], [-4.78, 3.239, -4.604], [-1.599, -0.002, -4.59], [-1.599, 3.236, -4.604], [-7.97, -0.001, -4.589], [-7.971, 3.237, -4.606], [-6.377, 2.599, -3.682], [-6.377, 0.642, -3.682], [-3.188, 2.599, -3.682], [-3.188, 0.642, -3.682], [0.0, 2.599, -3.682], [0.0, 0.642, -3.682], [-3.188, 0.002, -1.841], [-3.188, 3.239, -1.841], [0.0, 0.002, -1.841], [0.0, 3.239, -1.841], [-6.377, 0.002, -1.841], [-6.377, 3.239, -1.841], [-4.783, 2.599, -0.92], [-4.783, 0.642, -0.92], [-1.594, 2.599, -0.92], [-1.594, 0.642, -0.92], [-7.971, 2.599, -0.92], [-7.971, 0.642, -0.92], [-1.594, 0.002, 0.92], [-1.594, 3.239, 0.92], [-7.971, 0.002, 0.92], [-7.971, 3.239, 0.92], [-4.783, 0.002, 0.92], [-4.783, 3.239, 0.92], [-3.188, 2.599, 1.841], [-3.188, 0.642, 1.841], [0.0, 2.599, 1.841], [0.0, 0.642, 1.841], [-6.377, 2.599, 1.841], [-6.377, 0.642, 1.841], [0.0, 0.002, 3.682], [0.0, 3.239, 3.682], [-6.377, 0.002, 3.682], [-6.377, 3.239, 3.682], [-3.188, 0.002, 3.682], [-3.188, 3.239, 3.682], [-1.589, 2.6, 4.59], [-1.591, 0.644, 4.603], [-7.976, 2.598, 4.59], [-7.976, 0.642, 4.604], [-4.782, 2.598, 4.589], [-4.783, 0.642, 4.606], [-7.991, 5.194, 6.432], [-1.578, 5.2, 6.432], [-4.781, 5.196, 6.438], [-1.573, 3.244, 6.436], [-7.99, 3.238, 6.438], [-4.78, 3.237, 6.44], [-6.392, 2.589, 7.31], [-6.396, 0.636, 7.343], [-3.171, 0.648, 7.348], [-3.165, 2.602, 7.317], [-0.001, 2.595, 7.375], [-0.004, 0.636, 7.404], [-6.44, 5.172, 9.163], [-3.129, 5.208, 9.174], [-6.406, 3.226, 9.161], [-3.143, 3.258, 9.161], [-0.005, 5.197, 9.256], [0.005, 3.241, 9.249], [-4.77, 2.6, 9.939], [-4.793, 0.654, 9.953], [-7.965, 2.56, 10.101], [-1.589, 2.633, 10.153], [-7.981, 0.593, 10.176], [-1.59, 0.682, 10.204], [-4.822, 0.153, 11.752], [-4.766, 3.226, 11.761], [-1.708, 3.404, 11.97], [-7.752, 2.586, 12.045], [-1.491, 0.27, 12.15], [-8.105, 0.499, 12.2], [-6.121, 2.454, 13.04], [-3.286, 3.463, 13.056], [-3.522, 0.885, 13.752], [-1.068, 2.228, 13.757], [-8.386, 3.695, 13.785], [-6.087, 5.151, 13.846], [-4.764, 3.002, 15.366], [-2.333, 4.25, 15.433], [-9.532, 0.396, 15.488], [-7.198, 1.789, 15.49], [-2.353, 1.669, 16.106], [-9.546, 2.998, 16.124], [-4.762, 0.411, 16.138], [-7.182, 4.355, 16.164], [-1.162, 4.964, 17.809], [-8.359, 1.063, 17.829], [-3.552, 3.65, 17.778], [-5.961, 2.358, 17.799], [-8.348, 3.659, 18.561], [-5.951, 4.952, 18.547], [-1.174, 2.36, 18.541], [-3.565, 1.061, 18.52], [-9.54, 0.406, 20.232], [-7.15, 1.706, 20.239], [-2.376, 4.305, 20.202], [-4.764, 3.003, 20.22], [-9.546, 3.005, 20.972], [-7.134, 4.297, 20.987], [-2.383, 1.71, 20.936], [-4.747, 0.413, 20.954]]}, "structure_relaxed_in_r2scan": {"lattice_angstrom": [[0.0, 5.194, 0.0], [-9.565, 0.0, 0.0], [-0.395, -1.95, 38.703]], "species": ["W", "W", "W", "W", "Ir", "Ir", "Ir", "Ir", "Ir", "Ir", "Ir", "Ir", "W", "W", "Ga", "Ga", "N", "N", "N", "Ga", "N", "N", "Ga", "Ga", "N", "Ga", "N", "Ga", "N", "N", "Ga", "Ga", "N", "Ga", "N", "Ga", "N", "Ga", "N", "N", "N", "Ga", "Ga", "Ga", "Ga", "N", "Ga", "N", "Ga", "N", "Ga", "N", "Ga", "N", "Ga", "N", "Ga", "N", "Ga", "N", "Ga", "N", "Ga", "N", "Ga", "N", "Ga", "N", "Ga", "N", "Ga", "N", "Ga", "N", "Ga", "N", "Ga", "N", "Ga", "N", "Ga", "N", "Ga", "N", "Ga", "N", "Ga", "N", "Ga", "N", "Ga", "N", "Ga", "Ga", "Ga", "N", "N", "N", "Ga", "N", "N", "Ga", "Ga", "N", "Ga", "Ga", "N", "N", "Ga", "N", "Ga", "N", "Ga", "Ga", "N", "N", "Ga", "N", "N", "N", "Ga", "Ga", "W", "W", "Ir", "Ir", "Ir", "Ir", "Ir", "Ir", "Ir", "Ir", "W", "W", "W", "W", "W", "W", "W", "W", "Ir", "Ir", "Ir", "Ir", "Ir", "Ir", "Ir", "Ir", "W", "W", "W", "W"], "cartesian_positions_angstrom": [[-0.844, 1.793, -16.113], [-7.962, 3.034, -16.121], [-3.176, 0.424, -16.09], [-5.549, 4.307, -16.068], [-0.851, 4.413, -15.462], [-3.195, 3.015, -15.501], [-5.55, 1.689, -15.39], [-8.018, 0.488, -15.324], [-9.298, 2.638, -13.814], [-2.061, 1.152, -13.74], [-4.195, 4.8, -13.703], [-6.737, 3.492, -13.712], [-6.432, 0.703, -13.095], [-9.342, 5.09, -13.006], [-1.759, 3.166, -12.22], [-4.666, 2.802, -12.16], [-1.432, 5.242, -12.053], [-4.877, 0.788, -11.945], [-7.958, 0.661, -11.748], [-8.006, 2.67, -11.753], [-4.78, 3.27, -10.183], [-1.6, 3.209, -10.156], [-4.777, 5.214, -10.154], [-1.589, 5.165, -10.104], [-7.969, 3.242, -9.955], [-7.954, 5.176, -9.952], [-3.183, 0.648, -9.235], [-3.191, 2.604, -9.261], [-6.335, 0.652, -9.154], [-0.022, 0.633, -9.158], [-6.315, 2.602, -9.179], [-0.055, 2.58, -9.174], [-3.191, 3.235, -7.389], [-3.189, 5.192, -7.382], [-6.359, 3.24, -7.337], [-6.354, 5.193, -7.326], [-0.015, 3.233, -7.336], [-0.014, 5.185, -7.324], [-7.968, 0.638, -6.435], [-1.61, 0.64, -6.434], [-4.762, 0.644, -6.431], [-7.969, 2.596, -6.443], [-1.611, 2.596, -6.438], [-4.766, 2.6, -6.435], [-4.778, 0.001, -4.596], [-4.779, 3.24, -4.595], [-1.599, -0.0, -4.597], [-1.598, 3.238, -4.597], [-7.97, -0.0, -4.596], [-7.971, 3.238, -4.599], [-6.377, 2.599, -3.682], [-6.377, 0.642, -3.682], [-3.188, 2.599, -3.682], [-3.188, 0.642, -3.682], [0.0, 2.599, -3.682], [0.0, 0.642, -3.682], [-3.188, 0.002, -1.841], [-3.188, 3.239, -1.841], [0.0, 0.002, -1.841], [0.0, 3.239, -1.841], [-6.377, 0.002, -1.841], [-6.377, 3.239, -1.841], [-4.783, 2.599, -0.92], [-4.783, 0.642, -0.92], [-1.594, 2.599, -0.92], [-1.594, 0.642, -0.92], [-7.971, 2.599, -0.92], [-7.971, 0.642, -0.92], [-1.594, 0.002, 0.92], [-1.594, 3.239, 0.92], [-7.971, 0.002, 0.92], [-7.971, 3.239, 0.92], [-4.783, 0.002, 0.92], [-4.783, 3.239, 0.92], [-3.188, 2.599, 1.841], [-3.188, 0.642, 1.841], [0.0, 2.599, 1.841], [0.0, 0.642, 1.841], [-6.377, 2.599, 1.841], [-6.377, 0.642, 1.841], [0.0, 0.002, 3.682], [0.0, 3.239, 3.682], [-6.377, 0.002, 3.682], [-6.377, 3.239, 3.682], [-3.188, 0.002, 3.682], [-3.188, 3.239, 3.682], [-1.589, 2.597, 4.596], [-1.591, 0.642, 4.596], [-7.976, 2.596, 4.597], [-7.975, 0.641, 4.598], [-4.782, 2.596, 4.596], [-4.782, 0.641, 4.6], [-7.988, 5.192, 6.438], [-1.577, 5.196, 6.436], [-4.781, 5.192, 6.443], [-1.574, 3.241, 6.431], [-7.987, 3.236, 6.434], [-4.78, 3.234, 6.436], [-6.391, 2.587, 7.325], [-6.392, 0.635, 7.338], [-3.17, 0.642, 7.338], [-3.166, 2.595, 7.326], [-0.0, 2.594, 7.383], [-0.002, 0.637, 7.39], [-6.432, 5.175, 9.176], [-3.127, 5.198, 9.179], [-6.4, 3.228, 9.16], [-3.147, 3.248, 9.155], [-0.003, 5.199, 9.263], [0.006, 3.243, 9.237], [-4.766, 2.578, 9.953], [-4.78, 0.644, 9.956], [-7.966, 2.565, 10.106], [-1.59, 2.616, 10.156], [-7.977, 0.608, 10.158], [-1.593, 0.672, 10.184], [-4.813, 0.072, 11.754], [-4.767, 3.256, 11.75], [-1.69, 3.383, 11.946], [-7.805, 2.638, 12.053], [-1.481, 0.203, 12.161], [-8.137, 0.563, 12.224], [-6.152, 2.479, 13.009], [-3.246, 3.295, 13.094], [-3.549, 0.888, 13.717], [-1.005, 2.2, 13.704], [-8.436, 3.74, 13.744], [-6.11, 5.218, 13.814], [-4.826, 3.087, 15.326], [-2.356, 4.277, 15.396], [-9.567, 0.416, 15.498], [-7.218, 1.809, 15.459], [-2.357, 1.7, 16.065], [-9.545, 3.022, 16.095], [-4.786, 0.444, 16.127], [-7.217, 4.384, 16.118], [-1.18, 4.972, 17.802], [-8.365, 1.067, 17.822], [-3.557, 3.654, 17.734], [-5.984, 2.376, 17.759], [-8.37, 3.676, 18.524], [-5.972, 4.972, 18.506], [-1.187, 2.369, 18.496], [-3.581, 1.071, 18.478], [-9.558, 0.434, 20.213], [-7.157, 1.72, 20.217], [-2.392, 4.326, 20.186], [-4.772, 3.022, 20.198], [-9.565, 3.026, 20.955], [-7.138, 4.306, 20.964], [-2.386, 1.717, 20.885], [-4.771, 0.436, 20.894]]}}, {"contact_face": "(110)", "contact_strains_percent": [-0.9, -0.9], "area_angstrom2": 49.7, "formula": "Ga48Ir24N47W22", "electron_barrier_eV": 1.18, "hole_barrier_eV": 1.98, "interface_energy_J_per_m2": 2.52, "rough_electron_barriers_at_the_semiconductors_upper_and_lower_faces_from_the_field_in_its_middle_eV": [1.34, 1.01], "k_mesh": [6, 4, 1], "largest_force_eV_per_angstrom": 0.136, "relaxation_settled": true, "thickest_mixed_layer_angstrom": 0.0, "contact_atoms": 46, "contact_atoms_over_3.6_angstrom_from_the_semiconductors": 32, "structure_from_the_learned_potential": {"lattice_angstrom": [[0.0, 5.194, 0.0], [-9.565, 0.0, 0.0], [3.234, 0.421, 36.538]], "species": ["Ir", "W", "W", "Ir", "Ir", "W", "W", "Ir", "Ir", "Ir", "W", "W", "Ir", "Ga", "N", "N", "Ga", "Ga", "N", "N", "Ga", "N", "Ga", "N", "Ga", "N", "Ga", "Ga", "Ga", "N", "N", "N", "N", "N", "Ga", "Ga", "Ga", "Ga", "N", "Ga", "N", "Ga", "N", "Ga", "N", "Ga", "N", "Ga", "N", "Ga", "N", "Ga", "N", "Ga", "N", "Ga", "N", "Ga", "N", "Ga", "N", "Ga", "N", "Ga", "N", "Ga", "N", "Ga", "N", "Ga", "N", "Ga", "N", "Ga", "N", "Ga", "N", "Ga", "N", "Ga", "N", "Ga", "N", "Ga", "N", "Ga", "N", "Ga", "N", "Ga", "N", "Ga", "Ga", "N", "N", "Ga", "N", "N", "N", "Ga", "Ga", "Ga", "N", "Ga", "N", "Ga", "N", "Ga", "Ir", "W", "W", "Ir", "Ir", "W", "Ir", "W", "Ir", "Ir", "W", "Ir", "W", "Ir", "Ir", "W", "W", "W", "W", "Ir", "Ir", "Ir", "Ir", "W", "W", "W", "W", "Ir", "Ir", "Ir", "Ir", "W", "W"], "cartesian_positions_angstrom": [[-8.053, 1.937, -14.887], [-7.362, 4.492, -14.879], [-2.596, 4.541, -14.773], [-3.295, 1.972, -14.711], [-5.108, 3.94, -13.615], [-5.731, 1.228, -13.646], [-0.813, 1.103, -13.588], [-0.112, 3.731, -13.51], [-8.014, 0.537, -12.57], [-3.094, 0.406, -12.382], [-7.653, 3.036, -12.158], [-2.173, 3.162, -12.083], [-4.538, 2.474, -11.68], [-1.665, 0.124, -10.25], [-1.608, 3.228, -10.199], [-7.938, 3.178, -10.203], [-7.946, 5.247, -10.188], [-4.711, 0.106, -10.16], [-4.804, 3.331, -9.894], [-0.034, 0.622, -9.285], [-9.564, 2.575, -9.282], [-6.364, 0.63, -9.202], [-6.392, 2.569, -9.14], [-3.152, 0.673, -9.096], [-3.17, 2.608, -9.098], [-0.003, 3.223, -7.442], [-0.016, 5.186, -7.405], [-6.372, 5.182, -7.356], [-3.177, 5.196, -7.295], [-6.398, 3.23, -7.333], [-3.171, 3.249, -7.296], [-7.989, 0.63, -6.474], [-4.791, 0.64, -6.427], [-1.568, 0.64, -6.429], [-7.994, 2.588, -6.442], [-1.567, 2.593, -6.426], [-4.79, 2.594, -6.415], [-4.785, 0.001, -4.585], [-4.784, 3.241, -4.594], [-1.587, 0.0, -4.587], [-1.587, 3.239, -4.602], [-7.975, 0.002, -4.609], [-7.979, 3.235, -4.614], [-6.377, 2.599, -3.682], [-6.377, 0.642, -3.682], [-3.188, 2.599, -3.682], [-3.188, 0.642, -3.682], [0.0, 2.599, -3.682], [0.0, 0.642, -3.682], [-3.188, 0.002, -1.841], [-3.188, 3.239, -1.841], [0.0, 0.002, -1.841], [0.0, 3.239, -1.841], [-6.377, 0.002, -1.841], [-6.377, 3.239, -1.841], [-4.783, 2.599, -0.92], [-4.783, 0.642, -0.92], [-1.594, 2.599, -0.92], [-1.594, 0.642, -0.92], [-7.971, 2.599, -0.92], [-7.971, 0.642, -0.92], [-1.594, 0.002, 0.92], [-1.594, 3.239, 0.92], [-7.971, 0.002, 0.92], [-7.971, 3.239, 0.92], [-4.783, 0.002, 0.92], [-4.783, 3.239, 0.92], [-3.188, 2.599, 1.841], [-3.188, 0.642, 1.841], [0.0, 2.599, 1.841], [0.0, 0.642, 1.841], [-6.377, 2.599, 1.841], [-6.377, 0.642, 1.841], [0.0, 0.002, 3.682], [0.0, 3.239, 3.682], [-6.377, 0.002, 3.682], [-6.377, 3.239, 3.682], [-3.188, 0.002, 3.682], [-3.188, 3.239, 3.682], [-1.595, 2.598, 4.578], [-1.595, 0.644, 4.599], [-7.966, 2.597, 4.585], [-7.97, 0.641, 4.609], [-4.787, 2.601, 4.603], [-4.783, 0.64, 4.621], [-1.594, 5.198, 6.428], [-1.597, 3.246, 6.406], [-7.965, 5.194, 6.445], [-7.957, 3.241, 6.419], [-4.781, 5.198, 6.464], [-4.8, 3.239, 6.454], [-9.561, 2.603, 7.295], [-3.181, 2.605, 7.32], [0.0, 0.654, 7.35], [-3.174, 0.652, 7.38], [-6.398, 2.597, 7.373], [-6.38, 0.638, 7.406], [-9.544, 3.279, 9.074], [-3.195, 3.288, 9.119], [-0.092, 5.241, 9.192], [-3.06, 5.245, 9.235], [-6.374, 5.183, 9.235], [-6.432, 3.235, 9.246], [-4.752, 2.718, 10.08], [-4.792, 0.685, 10.119], [-1.591, 2.821, 10.126], [-7.937, 0.615, 10.176], [-8.061, 2.699, 10.208], [-1.576, 0.573, 11.174], [-8.58, 0.354, 11.974], [-4.319, 0.46, 11.977], [-0.069, 3.022, 12.253], [-4.884, 3.087, 12.472], [-2.489, 2.102, 13.296], [-6.553, 4.971, 13.361], [-7.217, 2.386, 13.427], [-1.841, 4.732, 13.512], [-0.055, 1.507, 14.555], [-8.953, 4.123, 14.619], [-4.816, 1.502, 14.646], [-4.073, 4.15, 14.715], [-1.751, 3.358, 15.83], [-6.538, 3.394, 15.786], [-2.435, 0.812, 15.788], [-7.252, 0.806, 15.778], [-8.912, 2.649, 16.973], [-4.129, 2.65, 17.007], [-0.051, 0.066, 16.993], [-4.853, 0.06, 16.997], [-1.741, 1.935, 18.192], [-6.55, 1.942, 18.187], [-2.456, 4.531, 18.172], [-7.258, 4.54, 18.183], [-8.913, 1.237, 19.406], [-4.12, 1.218, 19.348], [-0.048, 3.818, 19.382], [-4.852, 3.822, 19.344], [-1.739, 0.513, 20.559], [-6.545, 0.486, 20.576], [-2.441, 3.111, 20.553], [-7.254, 3.094, 20.601]]}, "structure_relaxed_in_r2scan": {"lattice_angstrom": [[0.0, 5.194, 0.0], [-9.565, 0.0, 0.0], [3.32, 0.355, 36.443]], "species": ["Ir", "W", "W", "Ir", "Ir", "W", "W", "Ir", "Ir", "Ir", "W", "W", "Ir", "Ga", "N", "N", "Ga", "Ga", "N", "N", "Ga", "N", "Ga", "N", "Ga", "N", "Ga", "Ga", "Ga", "N", "N", "N", "N", "N", "Ga", "Ga", "Ga", "Ga", "N", "Ga", "N", "Ga", "N", "Ga", "N", "Ga", "N", "Ga", "N", "Ga", "N", "Ga", "N", "Ga", "N", "Ga", "N", "Ga", "N", "Ga", "N", "Ga", "N", "Ga", "N", "Ga", "N", "Ga", "N", "Ga", "N", "Ga", "N", "Ga", "N", "Ga", "N", "Ga", "N", "Ga", "N", "Ga", "N", "Ga", "N", "Ga", "N", "Ga", "N", "Ga", "N", "Ga", "Ga", "N", "N", "Ga", "N", "N", "N", "Ga", "Ga", "Ga", "N", "Ga", "N", "Ga", "N", "Ga", "Ir", "W", "W", "Ir", "Ir", "W", "Ir", "W", "Ir", "Ir", "W", "Ir", "W", "Ir", "Ir", "W", "W", "W", "W", "Ir", "Ir", "Ir", "Ir", "W", "W", "W", "W", "Ir", "Ir", "Ir", "Ir", "W", "W"], "cartesian_positions_angstrom": [[-8.144, 2.051, -14.825], [-7.43, 4.619, -14.828], [-2.649, 4.615, -14.765], [-3.362, 2.06, -14.651], [-5.207, 3.981, -13.602], [-5.804, 1.284, -13.601], [-0.9, 1.173, -13.604], [-0.224, 3.783, -13.546], [-8.148, 0.58, -12.564], [-3.202, 0.427, -12.357], [-7.596, 3.114, -12.226], [-2.183, 3.246, -12.086], [-4.587, 2.568, -11.684], [-1.677, 0.14, -10.246], [-1.61, 3.265, -10.191], [-7.909, 3.208, -10.211], [-7.949, 5.241, -10.209], [-4.694, 0.106, -10.163], [-4.786, 3.322, -9.867], [-0.033, 0.642, -9.281], [-9.54, 2.596, -9.312], [-6.356, 0.632, -9.209], [-6.399, 2.571, -9.148], [-3.148, 0.685, -9.07], [-3.151, 2.615, -9.09], [0.002, 3.231, -7.443], [-0.012, 5.194, -7.416], [-6.369, 5.184, -7.369], [-3.173, 5.202, -7.287], [-6.394, 3.232, -7.327], [-3.168, 3.254, -7.282], [-7.984, 0.634, -6.472], [-4.793, 0.641, -6.419], [-1.559, 0.644, -6.419], [-7.993, 2.592, -6.45], [-1.558, 2.594, -6.432], [-4.79, 2.593, -6.418], [-4.787, 0.0, -4.587], [-4.784, 3.241, -4.589], [-1.585, -0.0, -4.589], [-1.585, 3.24, -4.598], [-7.975, 0.003, -4.615], [-7.979, 3.237, -4.611], [-6.377, 2.599, -3.682], [-6.377, 0.642, -3.682], [-3.188, 2.599, -3.682], [-3.188, 0.642, -3.682], [0.0, 2.599, -3.682], [0.0, 0.642, -3.682], [-3.188, 0.002, -1.841], [-3.188, 3.239, -1.841], [0.0, 0.002, -1.841], [0.0, 3.239, -1.841], [-6.377, 0.002, -1.841], [-6.377, 3.239, -1.841], [-4.783, 2.599, -0.92], [-4.783, 0.642, -0.92], [-1.594, 2.599, -0.92], [-1.594, 0.642, -0.92], [-7.971, 2.599, -0.92], [-7.971, 0.642, -0.92], [-1.594, 0.002, 0.92], [-1.594, 3.239, 0.92], [-7.971, 0.002, 0.92], [-7.971, 3.239, 0.92], [-4.783, 0.002, 0.92], [-4.783, 3.239, 0.92], [-3.188, 2.599, 1.841], [-3.188, 0.642, 1.841], [0.0, 2.599, 1.841], [0.0, 0.642, 1.841], [-6.377, 2.599, 1.841], [-6.377, 0.642, 1.841], [0.0, 0.002, 3.682], [0.0, 3.239, 3.682], [-6.377, 0.002, 3.682], [-6.377, 3.239, 3.682], [-3.188, 0.002, 3.682], [-3.188, 3.239, 3.682], [-1.596, 2.598, 4.582], [-1.594, 0.645, 4.59], [-7.966, 2.596, 4.59], [-7.969, 0.64, 4.605], [-4.788, 2.6, 4.608], [-4.784, 0.641, 4.615], [-1.593, 5.197, 6.429], [-1.601, 3.247, 6.398], [-7.967, 5.189, 6.451], [-7.958, 3.239, 6.415], [-4.783, 5.197, 6.467], [-4.805, 3.24, 6.452], [-9.567, 2.597, 7.296], [-3.183, 2.607, 7.327], [0.001, 0.649, 7.35], [-3.176, 0.657, 7.362], [-6.401, 2.598, 7.383], [-6.382, 0.64, 7.402], [-9.562, 3.268, 9.066], [-3.198, 3.292, 9.122], [-0.098, 5.227, 9.207], [-3.061, 5.247, 9.224], [-6.38, 5.188, 9.242], [-6.443, 3.243, 9.242], [-4.763, 2.718, 10.091], [-4.776, 0.686, 10.107], [-1.595, 2.783, 10.129], [-7.941, 0.626, 10.184], [-8.081, 2.688, 10.218], [-1.58, 0.534, 11.16], [-8.584, 0.348, 12.005], [-4.314, 0.513, 11.994], [-0.053, 3.074, 12.264], [-4.865, 3.114, 12.487], [-2.454, 2.072, 13.298], [-6.55, 4.932, 13.378], [-7.181, 2.336, 13.423], [-1.811, 4.786, 13.504], [-0.036, 1.486, 14.55], [-8.923, 4.093, 14.626], [-4.818, 1.487, 14.624], [-4.035, 4.138, 14.682], [-1.73, 3.356, 15.8], [-6.515, 3.379, 15.757], [-2.446, 0.805, 15.797], [-7.251, 0.795, 15.752], [-8.886, 2.655, 16.943], [-4.102, 2.657, 16.982], [-0.039, 0.063, 16.963], [-4.842, 0.074, 16.962], [-1.718, 1.933, 18.153], [-6.526, 1.946, 18.142], [-2.446, 4.521, 18.124], [-7.244, 4.532, 18.132], [-8.892, 1.231, 19.367], [-4.092, 1.237, 19.311], [-0.046, 3.813, 19.345], [-4.839, 3.828, 19.306], [-1.727, 0.528, 20.512], [-6.522, 0.503, 20.514], [-2.442, 3.098, 20.528], [-7.25, 3.095, 20.534]]}}], "notes_on_the_results": {"notes": ["the search could add or remove atoms at the chemical potentials given, as if from a reservoir, and the interface energy includes what that gained; had the two crystals been their only source, with pure elements left over, the same cells would give 2.50 J/m², or less if those elements reacted in turn"]}, "run_times": ["structure search with the learned potential PET-MAD, 6 runs (84 to 199 atoms): 550 to 983 s each on 16 vCPUs (AMD EPYC).", "r²SCAN relaxation in our DFT code, 2 runs (141 to 152 atoms): 379 to 527 s each on 16 vCPUs (AMD EPYC).", "r²SCAN single point in our DFT code (152 atoms): 1,041 s on 16 vCPUs (AMD EPYC).", "r²SCAN single point in our DFT code (141 atoms): 351 s on 16 vCPUs (AMD EPYC)."]}